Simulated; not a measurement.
{"formula": "Sc8IrAl2", "space_group": "Immm", "property": "Mössbauer parameters", "of": {"nucleus": "193Ir"}, "method": {"name": "r²SCAN", "program": "dft", "known_error": "These runs use the DFT code's usual PAW data, as the ground state did."}, "notes": ["The hyperfine field rests on the calculated magnetic order, leaves out its orbital and dipolar parts, which can be as large, and isn't given as a value. It has hardly been tested at this nucleus, and may be several times off.", "Spin–orbit coupling is left out, which can move the gradients at and beside Ir. In our tests it moved some heavy elements' by next to nothing, and Bi's in Bi₂Se₃ by over half.", "The gradients are those of the magnetic state, whose order, uneven filling of the orbitals or slight distortion can give a site a gradient or an asymmetry that the structure's symmetry forbids.", "The remaining notes are on the crystal's structure and ground state.", "r²SCAN can give a metal moments that are too large, or that the real one lacks, and can choose the wrong order."], "structure": {"cell": {"a": 4.943, "b": 6.508, "c": 14.715}, "sites": [["Sc", "4g", 0, 0.2493, 0], ["Sc", "4i", 0, 0, 0.1879], ["Sc", "8l", 0, 0.2367, 0.3676], ["Ir", "2b", 0, 0.5, 0.5], ["Al", "4j", 0.5, 0, 0.3142]], "relaxed_in": "r²SCAN", "starting_structure": "a calculated one from the Alexandria database"}, "values": {"sites": {"Ir": {"isomer_shift_mm_per_s": 2.4, "quadrupole_splitting_mm_per_s": -4.52, "Vzz_1e21_V_per_m2": -28.8, "asymmetry": 0.33, "Vzz_axis": "along a", "contact_hyperfine_field_T": null}}}, "ground_state": {"method": "r²SCAN", "program": "dft", "energy_above_hull_meV_per_atom": 54, "magnetic_order": "ferromagnetic"}, "notes_on_the_results": {"notes": ["The parameters are for atoms at rest. Velocities are for the γ ray of 73 keV. The splitting has the sign of eQVzz, for the ground level's tabulated quadrupole moment Q of +751 mb (Stone, IAEA, INDC(NDS)-0833, 2021).", "At Ir the calculation gives a contact hyperfine field of −19.4 T, counted as positive along the crystal's net spin moment.", "By Löwdin's projections in the DFT code, Ir's d orbitals hold 8.09 electrons, and dxy + dx²−y² − (dxz + dyz)/2 − dz² is 0.00, with z along the axis of Vzz. These counts move charge from anions to cations, so they compare only between sites with like neighbours, and to about 0.03 electron. A positive imbalance makes Vzz more positive, but uneven p orbitals, which aren't counted, often outweigh it.", "The isomer shift is against Ir metal, from the density at the nucleus by a straight line that is fitted to the measured shifts of 7 sites. So few sites make the known error itself unsure, and five of them are complex ions, which we calculated in salts of our own choice."]}, "run_times": {"this_property": ["r²SCAN single point with electric field gradients (11 atoms, 960 k-points, spin-polarised): 74 s on 16 vCPUs (Intel Xeon).", "r²SCAN single point with electric field gradients on a coarser k-mesh as a check (11 atoms, 432 k-points, spin-polarised): 4.4 min on 4 vCPUs (Intel Xeon).", "r²SCAN single point (11 atoms, 480 k-points, spin-polarised): 46 s on 16 vCPUs (AMD EPYC).", "Together these used 50 vCPU-minutes."]}}